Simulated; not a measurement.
{"formula": "Ba2GdCl7", "space_group": "P2_1/c", "property": "orbital make-up of the electronic states", "method": {"name": "r²SCAN+rVV10, with Löwdin's projections of the states", "program": "our DFT code", "known_error": "In our tests on 61 crystals, our DFT code and VASP agreed within 0.05 eV on a centre and 1 point on a share nine times in ten, but another choice of orbitals often changes a share by 10 to 60% of itself, and typically moves a centre by 0.1 eV, or by 0.3 for an early metal's d and 0.7 for a metal's p."}, "notes": ["Our DFT code projects the states on free atoms' orbitals, made orthogonal by Löwdin's method, and our own script averages over energy, so counts and shares are approximate.", "A shell's centre is the mean energy of the middle 80% of its filled states, over all its element's atoms, and its marks are the means around their 10% and 90% points. Its count includes its share of the bonds, so a formally empty shell has one too.", "r²SCAN puts Gd's filled 4f states about 3 eV too high, and its empty ones too low.", "Energies are from the valence-band top, and states are counted down to −12 eV, or −17 for Ba 5p, Gd 5d and Cl 3p. A shell may have gaps between its marks, so its centre is a mean and needn't be a level. Weight in a distant band can pull a mark far out, and the centre too.", "The shares of the highest filled and the lowest empty state are means over any states that are degenerate with them. Those within 0.3 eV can differ, since a flatter band nearby can outweigh that state.", "The rest of the states lies in shells that aren't named, such as most elements' outer s, or in no orbital, as between the atoms. Most metals' empty p shells aren't projected on, so their neighbours' counts and shares take in part of that weight.", "The empty d shell of Ba is projected on for the shares, and not for the counts.", "The d shells of Ba and Gd are wide enough to take in part of the neighbours' states, so their weight in the filled states can be too high.", "These states are calculated without spin–orbit coupling, which would split Ba 5p and Gd 4f.", "The remaining notes are on the crystal's structure and ground state.", "The gap of a halide in r²SCAN+rVV10 is typically 25 to 35% too narrow, by our tests.", "r²SCAN+rVV10 can choose the wrong magnetic order, or give one to a crystal that really has none."], "caution": "The crystal's structure or ground state is in some doubt; see the notes after the results.", "values": {"filled_shells": {"Ba 5p": {"electrons_per_atom": 6.0, "centre_eV": -10.59, "lower_mark_eV": -10.9, "upper_mark_eV": -10.4}, "Gd 5d": {"electrons_per_atom": 1.6, "centre_eV": null, "lower_mark_eV": null, "upper_mark_eV": -1.1}, "Gd 4f": {"electrons_per_atom": 7.1, "centre_eV": -3.29, "lower_mark_eV": -3.3, "upper_mark_eV": -3.1}, "Cl 3p": {"electrons_per_atom": 5.6, "centre_eV": -1.36, "lower_mark_eV": -2.5, "upper_mark_eV": -0.3}}, "shares_within_0.3_eV_of_the_valence_band_top_percent": {"Cl 3p": 97, "Ba 5d": 1, "the rest": 1}, "shares_within_0.3_eV_of_the_conduction_band_bottom_percent": {"Gd 4f": 98, "Cl 3p": 1, "the rest": 1}, "shares_of_the_highest_filled_state_percent": {"Cl 3p": 97, "Ba 5d": 1, "the rest": 1}, "shares_of_the_lowest_empty_state_percent": {"Gd 4f": 98, "the rest": 1}, "other_spins_edge_below_the_valence_band_top_eV": 0.03, "other_spins_edge_above_the_conduction_band_bottom_eV": 1.16, "top_and_bottom_have_opposite_spins": true}, "structure": {"cell": {"a": 6.763, "b": 15.57, "c": 10.53, "beta": 90.66}, "sites": [["Ba", "4e", 0.2361, 0.0616, 0.3248], ["Ba", "4e", 0.2369, 0.7209, 0.4486], ["Gd", "4e", 0.2825, 0.1266, 0.7839], ["Cl", "4e", 0.0087, 0.242, 0.305], ["Cl", "4e", 0.0104, 0.1044, 0.5843], ["Cl", "4e", 0.2077, 0.5433, 0.2873], ["Cl", "4e", 0.2171, 0.143, 0.0361], ["Cl", "4e", 0.3582, 0.57, 0.6221], ["Cl", "4e", 0.4954, 0.6036, 0.9297], ["Cl", "4e", 0.4963, 0.727, 0.2014]], "relaxed_in": "r²SCAN+rVV10", "starting_structure": "a measured one from the Crystallography Open Database"}, "ground_state": {"method": "r²SCAN+rVV10", "program": "our DFT code", "energy_above_hull_meV_per_atom": 0, "magnetic_order": "ferromagnetic", "kind_of_order_is_decided_in_this_method": false}, "notes_on_the_results": {"notes": ["Part of Gd 5d lies far down, among the s bands, which pull its lower mark down to −13.6 eV, and can pull its centre too, which comes out at −3.74 eV, so neither is given as a value.", "The highest energy at which Ba 5p holds most of the states is −10.30 eV, and the next band begins 6.90 eV above that.", "The remaining notes are on the crystal's structure and ground state.", "Learned potentials relaxed some other structures of this formula and put them higher, and DFT didn't calculate them, so one may still be lower.", "The magnetic order is undecided, since the lowest states are too close to rank with confidence."]}, "run_times": {"this_property": ["Our DFT code, r²SCAN+rVV10 single point with density of states, 2 runs (40 atoms, 36 k-points, 192-point k-mesh for the density of states, spin-polarised): 7.1 to 8.0 min each on 16 vCPUs (AMD EPYC).", "Of these, the runs added for the analysis of the shells (methods run: r²SCAN+rVV10) used 2.1 vCPU-hours.", "Of these, the runs added for the analysis of the band edges (methods run: r²SCAN+rVV10) used 1.9 vCPU-hours.", "A calculation may also rest on runs that weren't added for it."]}}